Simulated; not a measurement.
{"formula": "RbBiSiS4", "space_group": "P2_1/c", "property": "band gap", "method": {"name": "HSE06, without phonons or spin–orbit coupling, but for the values that name the coupling", "program": "dft", "known_error": "In our tests on 56 compounds of Tl, Pb or Bi, HSE06 without spin–orbit coupling missed the measured gap by 0.5 eV on average, and was usually too wide."}, "notes": ["HSE06's band edges were sought on its k-mesh, at points where the ground state's bands lie at or near their edges, and where its own levels pointed to a narrower gap. So a place that symmetry doesn't fix is usually taken from those bands, and is only rough.", "The change that spin–orbit coupling makes to the gap is from HSE06 made self-consistent with it.", "In our tests on 16 gaps under 4 eV, HSE06 with the coupling was 0.2 eV narrower than measured on average, and it can be 1 eV narrower in an ionic crystal.", "Coordinates of k are in the reciprocal axes of the conventional cell."], "structure": {"cell": {"a": 6.47, "b": 6.731, "c": 17.745, "beta": 108.33}, "sites": [["Rb", "4e", 0.219, 0.2534, 0.4655], ["Bi", "4e", 0.2617, 0.2051, 0.2226], ["Si", "4e", 0.2971, 0.7304, 0.8412], ["S", "4e", 0.0944, 0.7555, 0.414], ["S", "4e", 0.0978, 0.685, 0.7205], ["S", "4e", 0.4775, 0.5065, 0.1351], ["S", "4e", 0.4914, 0.509, 0.3557]], "relaxed_in": "r²SCAN+rVV10", "starting_structure": "a measured one from the Crystallography Open Database"}, "values": {"band_gap_eV": 2.71, "gap_type": "indirect", "valence_top_at": "near k = (0.27, 0.19, −0.59)", "conduction_bottom_at": "zone-boundary point k = (0.5, 0, 0)", "least_direct_gap_eV": 2.86, "least_direct_gap_at": "zone-boundary point k = (0.5, 0, 0)", "band_gap_with_spin_orbit_eV": 2.23, "least_direct_gap_with_spin_orbit_eV": 2.38}, "ground_state": {"method": "r²SCAN+rVV10", "program": "dft", "energy_above_hull_meV_per_atom": 0, "band_gap_eV": 2.27, "band_gap_with_spin_orbit_eV": 1.83, "magnetic_order": "none"}, "notes_on_the_results": {"notes": ["At their nearest, the two edges' k-points lie 0.30 Å⁻¹ apart."]}, "run_times": {"this_property": ["HSE06 single point with band energies (28 atoms, 18 k-points, bands at 7 k-points): 48 s on 32 vCPUs (AMD EPYC).", "HSE06 single point with band energies (28 atoms, 9 k-points, bands at 2 k-points): 32 s on 16 vCPUs (AMD EPYC).", "HSE06+SOC single point with band energies (28 atoms, 9 k-points, bands at 2 k-points): 2.6 min on 32 vCPUs (AMD EPYC).", "Together these used 1.9 vCPU-hours."]}}